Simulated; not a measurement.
{"formula": "C17H13NOS2", "space_group": "P-1", "property": "Bader charges", "method": {"name": "r²SCAN+rVV10, with Bader's analysis of the density", "program": "our DFT code", "known_error": "In our tests on over 100 crystals, our DFT code's and VASP's mean charges of an element differed by 0.01 e in the median, and by about 0.3 e at most, in perchlorates, where our DFT code's match a calculation with all the electrons."}, "notes": ["Sites are numbered by element in the order of the structure's list, and are given only where an element's atoms differ by 0.05 e or more.", "A Bader charge is not an oxidation state: in a salt it's usually smaller, and in an alloy it also counts how the atoms share the space.", "Our own script averages the atoms' charges, and gives any maximum of the density on a bond between two like atoms of a non-metal or metalloid to those atoms."], "caution": "The crystal's structure or ground state is in some doubt; see the notes after the results.", "values": {"mean_charges_e": {"C": 0.07, "H": 0.07, "O": -1.21, "N": -1.27, "S": 0.22}, "charges_of_unlike_sites_e": {"C1": -0.01, "C2": -0.04, "C3": 1.47, "C4": 0.33, "C5": -0.04, "C6": -0.04, "C7": -0.04, "C8": -0.02, "C9": -0.22, "C10": 0.02, "C11": -0.04, "C12": -0.03, "C13": -0.03, "C14": -0.05, "C15": 0.0, "C16": -0.05, "C17": -0.03, "H1": 0.09, "H2": 0.04, "H3": 0.13, "H4": 0.05, "H5": 0.06, "H6": 0.07, "H7": 0.09, "H8": 0.04, "H9": 0.07, "H10": 0.05, "H11": 0.07, "H12": 0.05, "H13": 0.05, "S1": 0.16, "S2": 0.29}, "mean_basin_volumes_Å3": {"C": 10.4, "H": 6.3, "O": 17.6, "N": 11.2, "S": 27.3}}, "structure": {"cell": {"a": 6.054, "b": 10.504, "c": 11.524, "alpha": 83.89, "beta": 77.44, "gamma": 74.29}, "sites": [["C", "2i", -0.0061, 0.3665, 0.1467], ["C", "2i", 0.0664, 0.7426, 0.0137], ["C", "2i", 0.0698, 0.2447, 0.4107], ["C", "2i", 0.0952, 0.5792, 0.7315], ["C", "2i", 0.1411, 0.696, 0.8995], ["C", "2i", 0.1451, 0.2725, 0.9177], ["C", "2i", 0.2049, 0.3826, 0.0772], ["C", "2i", 0.2091, 0.4366, 0.3766], ["C", "2i", 0.2348, 0.217, 0.4927], ["C", "2i", 0.2589, 0.1075, 0.567], ["C", "2i", 0.2802, 0.3355, 0.9633], ["C", "2i", 0.2895, 0.913, 0.2478], ["C", "2i", 0.3449, 0.0068, 0.1596], ["C", "2i", 0.3524, 0.971, 0.7439], ["C", "2i", 0.4023, 0.0688, 0.6562], ["C", "2i", 0.4136, 0.8755, 0.3391], ["C", "2i", 0.4763, 0.9352, 0.8353], ["H", "2i", 0.123, 0.4718, 0.7364], ["H", "2i", 0.1728, 0.7907, 0.0495], ["H", "2i", 0.1496, 0.0426, 0.5602], ["H", "2i", 0.1469, 0.8694, 0.2464], ["H", "2i", 0.2037, 0.2363, 0.8288], ["H", "2i", 0.2593, 0.6039, 0.6904], ["H", "2i", 0.2149, 0.9247, 0.739], ["H", "2i", 0.306, 0.7071, 0.8452], ["H", "2i", 0.2478, 0.0369, 0.0882], ["H", "2i", 0.308, 0.4342, 0.1116], ["H", "2i", 0.3601, 0.8059, 0.4086], ["H", "2i", 0.4431, 0.3498, 0.9089], ["H", "2i", 0.4358, 0.8613, 0.9036], ["O", "2i", 0.0522, 0.8246, 0.6042], ["N", "2i", 0.0662, 0.3683, 0.3501], ["S", "2i", 0.242, 0.5829, 0.3205], ["S", "2i", 0.3661, 0.3477, 0.482]], "relaxed_in": "r²SCAN+rVV10", "starting_structure": "a measured one from the Crystallography Open Database"}, "ground_state": {"method": "r²SCAN+rVV10", "program": "our DFT code", "energy_above_hull_meV_per_atom": 191, "magnetic_order": "none"}, "notes_on_the_results": {"notes": ["The remaining notes are on the crystal's structure and ground state.", "Its volume ends 7% smaller than in the measured structure from which it began. The calculation leaves out thermal and zero-point expansion.", "In our tests on crystals of molecules, so narrow a gap in r²SCAN+rVV10 was typically 25 to 40% narrower than HSE06's, which may itself be too narrow."]}, "run_times": {"this_property": ["Our DFT code, r²SCAN+rVV10 single point with Bader charges (68 atoms, 72 k-points): 1.8 min on 16 vCPUs (Intel Xeon)."]}}